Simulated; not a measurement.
{"formula": "SiO2", "space_group": "C2/c", "property": "spin–orbit splittings at the band edges", "method": {"name": "r²SCAN with spin–orbit coupling", "program": "dft", "known_error": "In our tests on 11 semiconductors with no atom heavier than tellurium, r²SCAN's split-off energies were typically 5% under the measured ones (in Carrier and Wei, arXiv:cond-mat/0403409), while its gaps are usually too narrow, and its spin splittings have had only one test against measurement (Sakano et al., arXiv:1205.3005)."}, "notes": ["The bands, and so the gap, were made self-consistent with spin–orbit coupling, with no atom moved.", "The crystal has an inversion, which with time reversal keeps every level twofold, so no band's spins are split.", "The remaining notes are on the crystal's structure and ground state.", "A crystal with this formula and space group has been made, but this one began from another, predicted structure, and needn't have the same arrangement of atoms.", "The gap in r²SCAN is typically 20 to 30% too narrow, by our tests."], "caution": "The crystal's structure or ground state is in some doubt; see the notes after the results.", "structure": {"cell": {"a": 8.9, "b": 4.856, "c": 8.703, "beta": 112.85}, "sites": [["Si", "8f", 0.1877, 0.1343, 0.8132], ["O", "4c", 0.25, 0.25, 0], ["O", "4e", 0, 0.962, 0.25], ["O", "8f", 0.2028, 0.3708, 0.6894]], "relaxed_in": "r²SCAN", "starting_structure": "a calculated one from the Alexandria database"}, "values": {"r²SCAN_gap_without_the_coupling_eV": 6.44, "r²SCAN_gap_with_the_coupling_eV": 6.44, "valence_top_at": "Γ", "conduction_bottom_at": "Γ", "valence_spin_splitting_meV": 0, "valence_spin_splitting_coefficient_α_eV_Å": 0, "conduction_spin_splitting_meV": 0, "conduction_spin_splitting_coefficient_α_eV_Å": 0}, "measured": ["Measured on SiO2 (amorphous, fused silica): band gap 9.0 eV (298 K).", "Measured on SiO2 (amorphous, fused silica): band gap 8.9 eV."], "ground_state": {"method": "r²SCAN", "program": "dft", "energy_above_hull_meV_per_atom": 9, "magnetic_order": "none"}, "notes_on_the_results": {"notes": ["Without the coupling, neither edge is a threefold level that lies clear of the other bands, so no split-off energy is given.", "The remaining notes are on the crystal's structure and ground state.", "The crystal lies 9 meV per atom above another structure of this formula, a measured one (COD 9005017) in space group P3_221."]}, "run_times": {"this_property": ["r²SCAN+SOC single point with band energies (12 atoms, 64 k-points, with a search for the band edges over many further k-points): 14 s on 16 vCPUs (AMD EPYC)."]}}